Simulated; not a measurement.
{"molecule": "PtO(OH)2", "what": "The cross section and rate for the ionisation of dihydroxooxoplatinum by electrons, with its polarisability, in the gas", "formula": "H2O3Pt", "ligands": {"OH": "hydroxo"}, "about": "Each species is calculated as one molecule in vacuum, in its lowest form found. Molecules are chosen to fill series, and some have never been made.", "series": ["The ions of MO(OH)2, in the gas", "The ions of Pt(O)X2, in the gas", "The ions of PtO(OH)ₙ, in the gas"], "method": {"structure": "The lowest form found of the neutral, a singlet, from starts that the learned potential OrbMol-v2 proposed. It was relaxed in ωB97X-D3(BJ), in PySCF.", "cross_section": "The binary-encounter-Bethe (BEB) model of Kim and Rudd (Phys. Rev. A 50, 3954), a formula with no fitted constant, on the binding and kinetic energies of Hartree–Fock orbitals from PySCF 2.15.1. Those are in def2-TZVP. The level with the largest share (97%) of the orbital that ωB97X-D3(BJ)'s ion lacks is moved to ωB97M-V's vertical ionisation energy, as is any that lies above that, and the others keep Hartree–Fock's energies, which are often too deep. The rates depend strongly on those levels, so they're rougher than the peak. It's the total over all the ions that a collision gives, but leaves out excitation followed by autoionisation. Orbitals of like energies are listed together. Atoms beyond Ne have that basis uncontracted, and SBKJC core potentials, after Huo and Kim (Chem. Phys. Lett. 319, 576). Ionisation from those cores is left out.", "on_G₀W₀'s_levels": "The same sum, on ωB97X-D3(BJ)'s orbitals in that basis, with their binding energies from PySCF's G₀W₀ (density-fitted, by analytic continuation), and with no level moved. Each estimates a band of the photoelectron spectrum, without spin–orbit coupling, though beyond about 20 eV a real band often breaks up into satellites. Levels that DFT puts deeper than 40 eV only keep DFT's energies, and are marked so. A level's make-up is Löwdin's, in the free atoms' orbitals.", "dipole_and_polarisability": "ωB97M-V without its VV10 term, in PySCF, with all electrons in x2c-TZVPPall and diffuse functions. The polarisability is the electronic part alone, from the dipole in small static fields."}, "checks_against_measurements": ["On 1 measured peak cross section of a transition metal's compound, BEB on Hartree–Fock's levels is off by 0.30 Å² (2.0%), but that is too few to judge. BEB on G₀W₀'s levels is off by 9.7%.", "The rates, and the cross sections away from the peak, aren't checked.", "On 23 measured first photoelectron bands of transition metals' compounds (mostly closed shells), G₀W₀ is off by a mean of 0.25 eV (2.6%) and at most 0.7 eV, which passes the limit of 5% that was set beforehand. Their deeper levels aren't checked.", "On 16 measured polarisabilities (of hydrides, halides, three metallocenes and OsO4), ωB97M-V is off by a mean of 0.31 Å³ (3.6%), which passes the limit of 6% that was set beforehand, as do its trends. It had no case like this one, so this counts as unchecked."], "vertical_ionisation_energy_eV": {"ωB97M-V": 9.64, "PBE0-D3(BJ)": 9.41, "r²SCAN-D4": 9.15, "B2GP-PLYP-D3(BJ)": 9.79, "CCSD(T)": 9.58}, "Hartree–Fock_orbitals_[binding_eV,kinetic_eV,electrons]": [[12.0, 74.4, 2, "moved to the ionisation energy"], [12.6, 55.8, 2], [13.0, 59.2, 2], [13.7, 71.0, 2], [14.6, 61.1, 4], [17.0, 60.9, 4], [17.9, 59.9, 4], [19.9, 53.9, 2], [20.3, 52.5, 2], [34.9, 80.5, 2], [36.9, 73.8, 4], [75.1, 64.2, 6], [125.3, 49.3, 2], [561.0, 794.6, 6]], "BEB_cross_section_Å²": {"10 eV": 0.0277, "12 eV": 0.194, "15 eV": 0.734, "20 eV": 2.32, "30 eV": 5.33, "50 eV": 8.23, "70 eV": 9.24, "100 eV": 9.53, "200 eV": 8.29, "500 eV": 5.25, "1000 eV": 3.28}, "its_peak": {"eV": 96, "Å²": 9.54}, "BEB_rate_coefficient_for_Maxwellian_electrons_m³_per_s": {"kT = 2 eV": {"value": 1.3e-16, "with_the_methods'_highest_and_lowest_ionisation_energies": [1.2e-16, 1.6e-16]}, "kT = 3 eV": {"value": 1.2e-15, "with_the_methods'_highest_and_lowest_ionisation_energies": [1.1e-15, 1.3e-15]}, "kT = 5 eV": {"value": 8.7e-15, "with_the_methods'_highest_and_lowest_ionisation_energies": [8.5e-15, 9.2e-15]}, "kT = 10 eV": {"value": 5.2e-14, "with_the_methods'_highest_and_lowest_ionisation_energies": [5.2e-14, 5.4e-14]}}, "on_G₀W₀'s_levels": {"G₀W₀_levels_[binding_eV,kinetic_eV,electrons,make-up]": [[9.5, 73.7, 2, "60% O 2p, 38% Pt 5d"], [11.0, 55.5, 2, "59% Pt 5d, 22% O 2p"], [11.5, 70.2, 2, "67% Pt 5d, 25% O 2p"], [12.0, 63.8, 2, "97% O 2p"], [12.9, 61.8, 4, "92% O 2p"], [14.3, 59.7, 2, "52% O 2p, 43% Pt 5d"], [15.0, 62.3, 2, "59% O 2p, 33% Pt 5d"], [15.7, 60.4, 4, "52% O 2p, 39% Pt 5d"], [18.2, 55.0, 4, "61% O 2p, 24% Pt 5d"], [29.1, 81.5, 2, "84% O 2s"], [31.7, 74.6, 4, "75% O 2s"], [65.3, 64.8, 2, "100% Pt 5p", "DFT's"], [67.3, 64.5, 4, "98% Pt 5p", "DFT's"], [112.6, 50.4, 2, "98% Pt 5s", "DFT's"], [524.5, 793.9, 6, "100% O 1s", "DFT's"]], "BEB_cross_section_Å²": {"10 eV": 0.0404, "12 eV": 0.316, "15 eV": 1.35, "20 eV": 3.65, "30 eV": 7.09, "50 eV": 10.3, "70 eV": 11.3, "100 eV": 11.5, "200 eV": 9.76, "500 eV": 6.09, "1000 eV": 3.78}, "its_peak": {"eV": 90, "Å²": 11.5}, "BEB_rate_coefficient_for_Maxwellian_electrons_m³_per_s": {"kT = 2 eV": 2.2e-16, "kT = 3 eV": 1.9e-15, "kT = 5 eV": 1.3e-14, "kT = 10 eV": 7.2e-14}, "agreement": "Its first level, at 9.50 eV, is 1% below ωB97M-V's vertical ionisation energy without its spin–orbit shift. Its peak is 21% above that on Hartree–Fock's levels, and its rate at kT = 3 eV is 64% above theirs."}, "in_ωB97M-V": {"dipole_moment_D": 2.14, "mean_polarisability_Å³": 7.39}, "atoms_in_ωB97X-D3(BJ)_Å": "Pt 0.000 0.000 0.000; O -0.196 -1.666 0.354; O 1.397 0.465 -1.140; H 2.202 0.602 -0.622; O -1.201 1.179 0.795; H -1.984 1.270 0.235", "run_times": ["ωB97X-D3(BJ) relaxations of a neutral species, with its vibrations, and its single points in four functionals and with spin–orbit coupling, and its ions at that structure, its Hartree–Fock orbitals and its dipole in small fields, in PySCF (6 atoms): 1,725 s on 4 vCPUs (AMD EPYC).", "ωB97X-D3(BJ) single points of a neutral and its cation, with the neutral's Hartree–Fock orbitals and G0W0 levels, in PySCF (6 atoms): 26 s on 4 vCPUs (AMD EPYC)."]}